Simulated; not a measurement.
{"material": "amorphous Nb₆₁Zr₃₉ oxide", "nominal_atomic_percent": {"Nb": 18.46, "O": 69.74, "Zr": 11.8}, "how_its_cells_were_made": "The learned potential PET-MAD-S 1.6 cooled 6 melts of about 98 atoms (starting temperature 3500 to 4200 K) at 77 to 93 K/ps, with its pressure corrected to DFT's, to 45% of their starting temperature, and then to 300 K in a few ps. VASP, in r²SCAN+rVV10 without spin, then relaxed each glass's atoms and volume at 0 K. Springs kept the hot anions from pairing. So fast a quench leaves more disorder than a real glass has, and the composition may really crystallise or unmix.", "cells": 6, "density": {"method": "The volume that VASP's r²SCAN+rVV10 gave after the learned potential's quench.", "known_error": "It was 4% from the measured density (root mean square) in 45 oxide glasses and dense films.", "g_per_cm3": 4.83}, "thermal_conductivity": {"method": "Calculated by the harmonic theory of Allen and Feldman, in r²SCAN+rVV10 without spin, by our plane-wave PAW DFT code. That relaxed each cell's atoms again at its volume, to 0.003 eV/Å, and found its force constants by perturbation theory, at 500 eV and Γ. They were interpolated to 4×4×4 wavevectors, with the long-ranged forces of the Born charges. A mode's diffusivity sums its couplings to the others by the heat flux, and we gave that sum's delta function a Gaussian's standard deviation of 1.1 to 1.2 meV, which is four spacings of the lower half of the modes. The modes have Bose–Einstein statistics, and the structure is frozen at every temperature. Anharmonicity, the long free paths of sound waves, any electrons' heat and a film's interfaces are left out.", "known_error": "It usually reads low, and it failed its check on films. For about 55 bulk oxide glasses at room temperature, it gave a median 0.8 of the measured value, and 0.65 to 1.1 for eight in ten. About a quarter of those were measured as diffusivities, which we multiplied by our own heat capacities. For 19 oxide and nitride films the median was 0.8 too, but that range was 0.5 to 1.6, and it predicted the changes between one laboratory's films no better than assuming none. In–Zn and In–Ga–Zn oxides read 0.45 to 0.75, and no oxide of Hf or Zr could be checked. Other temperatures are nearly unchecked, and the cold values can be much lower still, as Si₃N₄'s was at 100 K.", "numerical_tests": "In tests on three to fourteen oxide cells each, other k-points, a higher cutoff or HSE06 moved the value at 300 K by under 2%. Twice the atoms moved Al₂O₃'s by 2%, and SiO₂'s by −1 ± 8%. VASP's force constants, with our own sum, agreed within 3% in two cells.", "at_300_k_w_per_m_k": 0.88, "its_standard_error_over_the_cells": 0.01, "by_cell_at_300_k_w_per_m_k": {"1": 0.883, "2": 0.897, "3": 0.911, "4": 0.894, "5": 0.862, "6": 0.833}, "thermal_diffusivity_at_300_k_mm2_per_s": 0.383, "by_temperature_w_per_m_k": {"100 K": 0.436, "150 K": 0.608, "200 K": 0.73, "250 K": 0.817, "300 K": 0.88, "400 K": 0.96, "500 K": 1.01, "600 K": 1.03}}, "minimum_thermal_conductivity": {"method": "Cahill and Pohl's formula, for comparison, with the speeds of sound from Voigt's averages of VASP's r²SCAN+rVV10 elastic constants. For those a learned potential proposed how the ions follow a strain.", "known_error": "For about 75 oxides and nitrides, the value at 300 K was a median 1.0 times the measured one, and 0.7 to 1.6 for eight in ten. Such cells' Young's moduli average about a fifth under the measured ones, so the speeds are probably a tenth low.", "longitudinal_and_transverse_speeds_km_per_s": [4.97, 2.73], "at_300_k_w_per_m_k": 0.92, "at_high_temperature_w_per_m_k": 1.0}, "thermodynamics": {"method": "Our harmonic sums over the same r²SCAN+rVV10 modes of our DFT code, at constant volume.", "known_error": "They weren't checked against measurements. They leave out anharmonicity, expansion, the glass transition and the configurational entropy.", "heat_capacity_j_per_g_k": {"100 K": 0.191, "150 K": 0.294, "200 K": 0.373, "250 K": 0.432, "300 K": 0.476, "400 K": 0.532, "500 K": 0.565, "600 K": 0.585}, "vibrational_entropy_at_300_k_j_per_k_and_mole_of_atoms": 19.1, "zero_point_energy_mev_per_atom": 70.6}, "vibrations": {"method": "Our sums over the same harmonic r²SCAN+rVV10 modes and Allen–Feldman diffusivities of our DFT code, with the cells pooled. A participation ratio is 1 where all atoms share a mode's energy equally.", "known_error": "They weren't checked against measurements. In four cells of various glasses, VASP's wavenumbers agreed within about 5 cm⁻¹ (root mean square). So small a cell describes the lowest band poorly, and overstates a localised mode's participation ratio.", "columns": ["per cent of the modes", "their mean diffusivity in mm²/s", "per cent of the conductivity at 300 K", "their mean participation ratio at Γ", "per cent of the infrared intensity at Γ, by the Born charges of every cell"], "by_wavenumber_per_cm": {"0 to 50": [1.7, 0.883, 5.2, 0.24, 0.1], "50 to 100": [6.1, 0.593, 12.5, 0.32, 0.9], "100 to 150": [8.3, 0.494, 13.9, 0.37, 1.6], "150 to 200": [9.2, 0.442, 13.4, 0.42, 3.8], "200 to 250": [9.5, 0.399, 12.0, 0.45, 7.0], "250 to 300": [8.9, 0.355, 9.6, 0.45, 9.3], "300 to 350": [8.0, 0.319, 7.3, 0.43, 8.4], "350 to 400": [7.4, 0.297, 6.0, 0.41, 7.7], "400 to 450": [7.0, 0.264, 4.6, 0.36, 8.6], "450 to 500": [6.2, 0.252, 3.7, 0.31, 9.2], "500 to 550": [5.1, 0.235, 2.5, 0.26, 8.9], "550 to 600": [4.4, 0.264, 2.3, 0.24, 8.2], "600 to 650": [4.1, 0.28, 2.0, 0.24, 9.0], "650 to 700": [3.4, 0.279, 1.5, 0.25, 6.5], "700 to 750": [2.0, 0.31, 0.9, 0.27, 3.7], "750 to 800": [2.2, 0.353, 1.0, 0.27, 2.1], "800 to 850": [2.4, 0.331, 0.9, 0.22, 1.9], "850 to 900": [2.3, 0.256, 0.6, 0.16, 2.0], "900 to 950": [1.6, 0.201, 0.3, 0.1, 1.1], "950 to 1000": [0.3, 0.075, 0.0, 0.08, 0.1]}}, "dielectric_response": {"method": "Perturbation theory in r²SCAN+rVV10 by our DFT code, on a shifted 2×2×2 mesh, with the ions' part from the harmonic modes at Γ. One soft mode can dominate that part in a cell, so these are medians over every cell.", "known_error": "These weren't themselves checked against measurements. In 356 oxide cells both constants were a median 2% above those of a method in VASP, whose static constant erred by about 25% against measured oxides. That one was 1.6 to 1.8 times too high for five of nine films with much La or Zr, and only 0.4 to 0.6 of the four highest measured constants, those of Nb₂O₅, SrTa₂O₆, LaLuO₃ and a bismuth borate.", "electronic_dielectric_constant": 4.69, "static_dielectric_constant": 24.3, "mean_born_charges_e": {"Nb": 6.06, "O": -2.55, "Zr": 5.53}}, "run_times": ["r²SCAN+rVV10 relaxation, perturbation theory with a field and Allen–Feldman sums in our DFT code, 6 runs (96 to 99 atoms): 371 to 696 s each on 16 vCPUs (AMD EPYC)."]}